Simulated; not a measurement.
{"formula": "LaMoO4", "space_group": "C2/c", "property": "infrared spectrum", "method": {"name": "PBEsol+U (U = 4.38 eV on Mo), from the harmonic vibrations at Γ and the Born charges", "program": "dft", "known_error": "In our tests of r²SCAN on 200 measured infrared and Raman lines of 41 crystals, half of the frequencies were within 1.6% and nine in ten within 7%, soft ones worst, but no intensity was compared with a measurement; none of those tests was in PBEsol+U."}, "notes": ["By symmetry, the optical modes are 8Ag + 10Bg, seen in Raman spectra alone; and 7Au + 8Bu, seen in infrared spectra alone.", "The magnetic order has less symmetry than the atoms, and the modes are averaged over its domains, so any splitting that it causes is left out.", "The lines are at their harmonic, transverse frequencies. Stability away from Γ wasn't calculated. Only some are described one by one, mostly the strongest. Intensities are areas, averaged over directions and for a mole of the formula as it's written. A relative one has the largest as 100, and is null where symmetry forbids the line. Brackets give the direction of the field that is absorbed. Only the main shares of the kinetic energy are given. A line with no motion named may still stretch bonds.", "The remaining notes are on the crystal's structure and ground state.", "The gap in r²SCAN+U may be too narrow, but a U on Mo or W can also open a gap in a crystal that is really a metal.", "r²SCAN+U can choose the wrong magnetic order, or give one to a crystal that really has none.", "A U can give moments to a compound with one d electron that really has none, as it does the metal SrVO₃, and VO₂, whose ions really pair."], "caution": "Some of these results are doubtful; see the notes after them.", "structure": {"cell": {"a": 7.212, "b": 11.55, "c": 5.153, "beta": 129.7}, "sites": [["La", "4e", 0, 0.1333, 0.25], ["Mo", "4e", 0, 0.5966, 0.25], ["O", "8f", 0.1382, 0.2985, 0.6447], ["O", "8f", 0.2297, 0.4655, 0.187]], "relaxed_in": "r²SCAN+U (U = 2.7 eV on Mo)", "starting_structure": "a calculated one from the Alexandria database"}, "values": {"infrared_active_lines": 15, "strongest_line_cm-1": 611, "its_intensity_km_per_mol": 1830, "total_intensity_km_per_mol": 7639, "highest_polar_longitudinal_frequency_cm-1": 795, "lines": [{"frequency_cm-1": 108, "symmetry": "Bg", "relative_intensity": null, "raman_active": true, "kinetic_energy": "La 76%, Mo 19%"}, {"frequency_cm-1": 147, "symmetry": "Bu (⊥ b)", "relative_intensity": 16, "raman_active": false, "kinetic_energy": "O 71%, La 24%"}, {"frequency_cm-1": 157, "symmetry": "Bu (⊥ b)", "relative_intensity": 31, "raman_active": false, "kinetic_energy": "O 44%, La 43%"}, {"frequency_cm-1": 234, "symmetry": "Au (∥ b)", "relative_intensity": 28, "raman_active": false, "kinetic_energy": "O 83%, Mo 17%", "motion": "bends MoO₄ groups"}, {"frequency_cm-1": 301, "symmetry": "Bu (⊥ b)", "relative_intensity": 28, "raman_active": false, "kinetic_energy": "O 92%", "motion": "stretches La–O"}, {"frequency_cm-1": 410, "symmetry": "Au (∥ b)", "relative_intensity": 29, "raman_active": false, "kinetic_energy": "O 89%", "motion": "bends MoO₄ groups"}, {"frequency_cm-1": 530, "symmetry": "Bu (⊥ b)", "relative_intensity": 83, "raman_active": false, "kinetic_energy": "O 78%, Mo 22%", "motion": "stretches Mo–O antisymmetrically"}, {"frequency_cm-1": 577, "symmetry": "Au (∥ b)", "relative_intensity": 48, "raman_active": false, "kinetic_energy": "O 94%", "motion": "stretches Mo–O antisymmetrically"}, {"frequency_cm-1": 611, "symmetry": "Bu (⊥ b)", "relative_intensity": 100, "raman_active": false, "kinetic_energy": "O 85%, Mo 15%", "motion": "stretches Mo–O antisymmetrically"}, {"frequency_cm-1": 770, "symmetry": "Ag", "relative_intensity": null, "raman_active": true, "kinetic_energy": "O 96%", "motion": "stretches Mo–O"}], "all_absorbing_lines_cm-1": [147, 154, 157, 194, 215, 234, 250, 301, 351, 410, 459, 530, 577, 611, 748], "their_relative_intensities": [16, 10, 31, 13, 5, 28, 1, 28, 13, 29, 6, 83, 48, 100, 7]}, "ground_state": {"method": "r²SCAN+U", "program": "dft", "energy_above_hull_meV_per_atom": 10, "magnetic_order": "antiferromagnetic"}, "notes_on_the_results": {"notes": ["Perturbation theory here doesn't take r²SCAN+U with spin, so the crystal was relaxed again in PBEsol+U, with a U of 4.38 eV on Mo. These results are for that crystal, and the structure that is given is the one from which it began. The new cell is 2.4% smaller, and its gap on the k-mesh is 1.15 eV.", "The second strongest line, at 530 cm⁻¹, is 83% as strong as the strongest, so a small error could make them change places.", "The Born charges, as means over directions and each element's atoms, are 4.72 for La, 5.68 for Mo and −2.60 for O.", "The remaining notes are on the crystal's structure and ground state.", "Learned potentials relaxed some other structures of this formula and put them higher, and DFT didn't calculate them, so one may still be lower.", "A U works against bonds between atoms of Mo or W, and favours moments in their place: in our tests with r²SCAN, it removed the pairs of MoO₂'s measured structure, and took the real La₂Mo₂O₇ from 9 to 67 meV per atom above the hull. Here such atoms have moments and lie near enough to bond, so those moments, the structure and any gap may be false, and the crystal may seem more stable than it is."]}, "run_times": {"this_property": ["PBEsol+U single point, 4 runs (24 atoms, spin-polarised): from 7 s (18 k-points, light settings) to 23 s (30 k-points) on 4 vCPUs (AMD EPYC), summing to 59 s.", "PBEsol+U single point (24 atoms, 140 k-points, spin-polarised): 36 s on 16 vCPUs (AMD EPYC).", "PBEsol+U search for the lowest filling of the orbitals, 2 runs (24 atoms, spin-polarised, light settings): 5 s (12 k-points) and 40 s (8 k-points) on 4 vCPUs (AMD EPYC).", "PBEsol+U relaxation (24 atoms, 30 k-points, spin-polarised, 12 steps): 3.6 min on 16 vCPUs (Intel Xeon).", "PBEsol+U single point with band energies, 3 runs (24 atoms, 140 k-points, spin-polarised): from 38 s (bands at 37 k-points) to 1.8 min (bands at 116 k-points) on 16 vCPUs, summing to 3.7 min.", "PBEsol+U DFPT Γ-point phonons, permittivity and Born charges with their ground state (24 atoms, 80 k-points, 320-point k-mesh for the field's response in a reduced basis, spin-polarised): 64 min on 32 vCPUs (Intel Xeon).", "Together these used 36 vCPU-hours."]}}